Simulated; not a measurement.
{"property": "formation energy and charge levels of a defect in a 2D semiconductor or insulator", "host": "monolayer h-BN (honeycomb)", "formula": "BN", "defect": "Tl on a site of N", "symbol": "Tl_N", "series": ["Atoms on a site of N, in monolayer h-BN, with what is put in changing", "Monolayers with Tl on the site of an anion, with the host changing"], "method": "Plane-wave PAW DFT in our DFT code, on a free-standing monolayer that repeats only in its plane, with no symmetry and no vibrations. r²SCAN+rVV10 made 75 rough relaxations in a cell of 50 sites at one k-point, from different sites, remade bonds, random moves and net spins, and from the lowest neutral shapes among 120 relaxations in a learned potential. The search had no starts from the learned potential PET-MAD. In 3,051 other cases its starts gave a neutral form over 0.1 eV (4% of a typical gap) below the other first starts' in 1.0%, and such a form of another defect in 2.4%. That test covered only neutral states. r²SCAN+rVV10 relaxed the lowest few at each charge in the main cell of 162 sites at Γ, and HSE06, which has no dispersion here, relaxed the lowest few of those, and each charge's shape at the next. r²SCAN+rVV10 also tried HSE06's lowest. rev-vdW-DF2 relaxed only r²SCAN+rVV10's lowest, or failing that HSE06's. Each of these three functionals has its own lattice, which is held. Forces were brought under 0.025 eV/Å. The charges from −2 to +2 were tried. The screened hybrid is a single point on HSE06's structure. It is r²SCAN with a share of exact exchange that follows the sheet's calculated screening, from 18% at short range to 100% at long range. Spin–orbit coupling is only in the values that name it, which are single points with any moment along the normal. Each listed charge's lowest state in the main cell was tested by our DFT code's search for lower electronic states. A charged cell is corrected to a lone defect by our own form of the dielectric-slab correction (after Komsa and others, Phys. Rev. X 4, 031044), with r²SCAN+rVV10's static polarisabilities and the far atoms' potentials.", "lab_check_and_known_error": "This kind missed its lab check for levels, sites and ionisation energies, and passed it for the type of doping. The levels were measured by tunnelling in Mo and W dichalcogenides on substrates, while these sheets are free, and are themselves uncertain by 0.1 to 0.35 eV. With spin–orbit shifts added, HSE06's one-electron levels missed 21 measured depths by 0.30 eV on average (14% of the gap, against a mark of 10%), mostly by being shallower, and ordered 87% of clearly different pairs rightly. Its charge transition levels missed 12 by 0.29 eV (15%), the screened hybrid's by 0.27 (14%), and both ordered only 55% rightly. HSE06 had the measured type of doping in 24 of 26 cases, and the site, shape or spin in 10 of 14, some of them measured on thicker crystals, and two hosts' ionisation energies missed by 3% on average. Before doubtful measurements were set aside those were 25 of 29, 10 of 15 and, for three hosts, 6%. No formation energy was checked against a measurement. In r²SCAN+rVV10, and mostly in Mo and W dichalcogenides, a cell about twice as large moved formation energies and levels by 0.02 eV on average (under 1% of the mean energy or gap), though a shallow carrier's can move by 0.2. In that functional VASP repeated 49 formation energies to 0.02 eV on average (0.7% of their mean size), and 99 levels to under 0.01 eV (0.3% of the gap). In 59 cases from across this kind, a search with three times the starts found an HSE06 state that was over 0.1 eV lower (4% of a typical gap) at 10 of 195 charges, by up to 0.85 eV, though at none in a Mo or W dichalcogenide.", "definitions": "A defect counts as named while its guests stay near their sites and no other atom leaves its own by most of a bond. Other defects of the same atoms, such as swaps, weren't searched in full. Charge transition levels are thermodynamic, between the lowest shapes and spins found at each charge, and include the weakly screened energy of charging a sheet in vacuum. Of the band gaps, only the screened hybrid's and G₀W₀'s have that energy too, so a level just beyond another method's edge (a negative depth) can be inside a free sheet's gap. The screened hybrid's depths can be a few tenths of an eV too large, as its gap is mostly wider than G₀W₀'s and lacks spin–orbit coupling. A substrate or a dielectric would narrow the gap, and make donors and acceptors shallower. A carrier spreads over the cell if its mean weight on the outer half of the atoms is over 60% of that on all. A charge that is only such a carrier isn't counted, and a method that doesn't hold a charge has no value for its levels. A defect that is positive at mid-gap acts as a donor, and one that is negative as an acceptor, while a neutral one may still be a deep trap. There two charges are given where a level lies within 0.1 eV, and a neutral defect's spread carrier counts as given up. The screening length is 2π times the in-plane polarisability. One-electron levels are Kohn–Sham eigenvalues above that method's valence band, aligned by the far atoms with no charge correction. They're among the ten bands on either side of the last filled one, less those that spread over the cell. Without spin or spin–orbit coupling each holds two electrons. HSE06's solid reservoirs have r²SCAN+rVV10's cells, which are scaled to its own minimum unless they hold layers, chains or molecules. In a limit that is rich in one of the host's elements, the monolayer sets the other's, and no further compound is considered. A method in which the monolayer is unstable against its elements has no such limits. Heights count from the bent sheet, and nearest atoms are in Å from the defect's middle, with z along the normal. Moments are Hirshfeld's. A small v is a vacancy.", "notes": ["The bottom of this sheet's conduction band is a weakly bound state near the vacuum level, so depths from it are less sure.", "Tl_N(-1) bends or strains the whole cell, so its energy depends on the cell's size.", "At the charge +2 the atoms ended in HSE06 as another defect than when neutral, or didn't settle, so the levels and the stable charges leave it out.", "At the charge -2, HSE06 didn't hold a further electron at the defect."], "host_values": {"lattice_constants_Å": {"HSE06": [2.495], "r²SCAN+rVV10": [2.499], "rev-vdW-DF2": [2.509]}, "bonds_in_HSE06_Å": {"B–N": [1.44]}, "band_gap_eV": {"HSE06": 5.67, "screened hybrid": 7.72, "r²SCAN+rVV10": 5.21, "rev-vdW-DF2": 4.36, "r²SCAN+rVV10 with spin–orbit coupling": 5.21, "G₀W₀ from r²SCAN, on HSE06's structure": 7.34}, "valence_band_from_the_vacuum_eV": {"HSE06": -6.57, "screened hybrid": -7.85, "r²SCAN+rVV10": -6.04, "rev-vdW-DF2": -5.97, "r²SCAN+rVV10 with spin–orbit coupling": -6.04}, "static_screening_length_in_r²SCAN+rVV10_Å": 8.6, "formation_energy_eV_per_formula_unit": {"HSE06": -2.67, "r²SCAN+rVV10": -2.69, "rev-vdW-DF2": -2.55}}, "formation_energy_when_neutral_eV": {"from hcp Tl and N₂ gas": {"HSE06": 8.45, "r²SCAN+rVV10": 8.6, "rev-vdW-DF2": 8.09}, "on the two limits": "They are lower bounds, since a guest's own compounds with the host's elements may form first, which can raise them by several eV.", "B-rich, with Tl from hcp Tl": {"HSE06": 5.78, "r²SCAN+rVV10": 5.91, "rev-vdW-DF2": 5.55}, "N-rich, with Tl from hcp Tl": {"HSE06": 8.45, "r²SCAN+rVV10": 8.6, "rev-vdW-DF2": 8.09}}, "charge_with_the_Fermi_level_at_mid_gap": {"HSE06": "0", "screened hybrid": "0", "r²SCAN+rVV10": "0", "rev-vdW-DF2": "0"}, "charges_stable_within_the_gap": {"HSE06": [1, 0, -1], "screened hybrid": [1, 0, -1]}, "charge_transition_levels": [{"transition": "(+1/0)", "from_the_vacuum_eV": {"HSE06": -4.75, "screened hybrid": -4.74, "r²SCAN+rVV10": -4.69, "rev-vdW-DF2": -4.94, "r²SCAN+rVV10 with spin–orbit coupling": -4.76}, "above_the_valence_band_eV": {"HSE06": 1.82, "screened hybrid": 3.11, "r²SCAN+rVV10": 1.35, "rev-vdW-DF2": 1.03, "r²SCAN+rVV10 with spin–orbit coupling": 1.28}, "below_the_conduction_band_eV": {"HSE06": 3.85, "screened hybrid": 4.61, "r²SCAN+rVV10": 3.86, "rev-vdW-DF2": 3.33, "r²SCAN+rVV10 with spin–orbit coupling": 3.92}}, {"transition": "(0/-1)", "from_the_vacuum_eV": {"HSE06": -1.57, "screened hybrid": -1.66, "r²SCAN+rVV10": -1.64, "rev-vdW-DF2": -1.84, "r²SCAN+rVV10 with spin–orbit coupling": -1.68}, "above_the_valence_band_eV": {"HSE06": 5.0, "screened hybrid": 6.18, "r²SCAN+rVV10": 4.41, "rev-vdW-DF2": 4.13, "r²SCAN+rVV10 with spin–orbit coupling": 4.36}, "below_the_conduction_band_eV": {"HSE06": 0.67, "screened hybrid": 1.54, "r²SCAN+rVV10": 0.8, "rev-vdW-DF2": 0.23, "r²SCAN+rVV10 with spin–orbit coupling": 0.85}}], "agreement_of_the_methods": "HSE06, r²SCAN+rVV10 and rev-vdW-DF2 agree on the sign of the formation energy from the elements, and span 0.51 eV, or 6% of the largest. HSE06, screened hybrid, r²SCAN+rVV10 and rev-vdW-DF2 agree on its charge at mid-gap. From the vacuum, the 4 functionals' (+1/0) levels span 0.25 eV, or 4% of HSE06's gap. From the vacuum, the 4 functionals' (0/-1) levels span 0.27 eV, or 5% of HSE06's gap.", "states": [{"charge": 1, "method": "HSE06", "net_spin_μB": 1, "structure": "One Tl lies 2.78 Å from the sheet's middle plane, leaning from its nearest atom, with 1 B at 2.74 Å. A site of N is empty, and around it B–B is 2.31 and 2.49 (×2) Å, against 2.50 Å in the perfect sheet. The sheet bends by 0.2 Å across the cell.", "largest_moments_μB": ["Tl 0.35", "B 0.22", "B 0.10", "B 0.09"], "Bader_charges_e": ["Tl +0.57"], "one_electron_levels_in_the_gap_eV": {"HSE06": ["1.42: up, filled, 50% on B, 30% on Tl, 19% on N", "3.29: up, empty, 69% on Tl, 18% on B, 13% on N", "3.52: up, empty, 75% on Tl, 14% on B, 11% on N", "4.61: up, empty, 54% on B, 30% on Tl, 15% on N", "4.99: up, empty, 71% on B, 15% on N, 14% on Tl", "5.50: up, empty, 72% on B, 21% on N, 7% on Tl", "5.62: up, empty, 61% on B, 26% on N, 14% on Tl", "2.84: down, empty, 50% on B, 35% on Tl, 15% on N", "3.46: down, empty, 71% on Tl, 16% on B, 13% on N", "3.70: down, empty, 73% on Tl, 15% on B, 12% on N", "4.91: down, empty, 59% on B, 25% on Tl, 16% on N", "5.28: down, empty, 73% on B, 18% on N, 9% on Tl", "5.62: down, empty, 68% on B, 26% on N, 6% on Tl"], "r²SCAN+rVV10 with spin–orbit coupling": ["1.06: filled", "1.99: empty", "2.59: empty", "2.80: empty", "3.31: empty", "3.51: empty", "4.01: empty", "4.21: empty", "4.33: empty", "4.48: empty", "4.62: empty", "4.79: empty", "4.87: empty", "4.93: empty", "5.04: empty", "5.08: empty", "5.13 (×2): empty", "5.19: empty"]}, "charge_correction_eV": 0.96, "nearest_atoms": ["Tl 0.49 -0.17 -2.92", "B -0.54 -1.18 0.01", "B -1.70 0.82 0.01", "B 0.75 0.90 -0.41", "N 0.71 -1.90 -0.03", "N -1.69 2.26 0.01", "N -1.73 -1.95 -0.05", "N -2.96 0.16 -0.04", "N 0.74 2.31 -0.22", "N 1.98 0.17 -0.24", "B -0.48 3.04 -0.07", "B 2.00 -1.25 -0.09", "B -3.01 -1.28 -0.04"]}, {"charge": 0, "method": "HSE06", "net_spin_μB": 0, "structure": "One Tl lies 2.72 Å from the sheet's middle plane, in line with a site of N along the normal, with 1 B at 2.58 Å. A site of N is empty, and around it B–B is 2.04 and 2.59 (×2) Å, against 2.50 Å in the perfect sheet. The sheet bends by 0.4 Å across the cell.", "Bader_charges_e": ["Tl +0.35"], "one_electron_levels_in_the_gap_eV": {"HSE06": ["2.30: filled, 53% on B, 32% on Tl, 14% on N", "4.29: empty, 47% on Tl, 36% on B, 17% on N", "4.58: empty, 73% on Tl, 14% on B, 13% on N", "5.60: empty, 49% on B, 27% on Tl, 24% on N"], "r²SCAN+rVV10 with spin–orbit coupling": ["1.90 (×2): filled", "3.52 (×2): empty", "4.09 (×2): empty", "5.13 (×2): empty"]}, "nearest_atoms": ["Tl -0.04 -0.02 -2.85", "B -1.10 0.54 0.10", "B -0.08 -1.23 0.10", "B 1.33 0.76 -0.80", "N -1.12 2.04 0.08", "N 1.21 -1.99 0.08", "N -2.43 -0.02 -0.08", "N -1.23 -2.11 -0.08", "N 2.53 0.03 -0.44", "N 1.30 2.17 -0.44", "B 2.50 -1.36 -0.13", "B 0.08 2.84 -0.12", "B -2.49 -1.45 -0.10"]}, {"charge": -1, "method": "HSE06", "net_spin_μB": 1, "structure": "One Tl lies 2.63 Å from the sheet's middle plane, in line with a site of N along the normal, with 1 B at 2.48 Å. A site of N is empty, and around it B–B is 1.91 and 2.70 (×2) Å, against 2.50 Å in the perfect sheet. Of the host's atoms, these have drawn together: B–B from 2.50 to 1.91 Å. The sheet bends by 0.5 Å across the cell.", "largest_moments_μB": ["Tl 0.32", "B 0.17", "B 0.17"], "Bader_charges_e": ["Tl +0.01"], "one_electron_levels_in_the_gap_eV": {"HSE06": ["0.14: up, filled, 81% on N, 15% on B, 5% on Tl", "0.45: up, filled, 85% on N, 15% on B", "3.29: up, filled, 49% on B, 40% on Tl, 12% on N", "4.26: up, filled, 53% on B, 29% on Tl, 19% on N", "5.63: up, empty, 54% on Tl, 24% on B, 22% on N", "0.02 (×2): down, filled, 68% on N, 28% on B", "0.18: down, filled, 69% on N, 22% on B, 10% on Tl", "0.48: down, filled, 85% on N, 15% on B", "3.46: down, filled, 49% on B, 40% on Tl, 11% on N", "5.35: down, empty, 52% on B, 30% on Tl, 18% on N"], "r²SCAN+rVV10 with spin–orbit coupling": ["0.00: filled", "0.04: filled", "0.16: filled", "0.46 (×2): filled", "2.96: filled", "3.07: filled", "3.85: filled", "4.59: empty", "4.97: empty", "5.13: empty"]}, "charge_correction_eV": 0.99, "nearest_atoms": ["Tl -0.03 -0.02 -2.89", "B -0.13 -1.17 -0.08", "B -1.08 0.48 -0.09", "B 1.41 0.81 -1.06", "N -1.12 2.02 -0.15", "N 1.19 -1.98 -0.15", "N -1.27 -2.12 -0.04", "N -2.47 -0.04 -0.04", "N 1.33 2.19 -0.56", "N 2.56 0.06 -0.56", "B 2.48 -1.35 -0.30", "B 0.07 2.83 -0.31", "B -2.52 -1.45 -0.01"]}], "run_times": ["r²SCAN+rVV10 single point in our DFT code (50 atoms): 9 s on 4 vCPUs (AMD EPYC).", "r²SCAN+rVV10 rough relaxations of the search, up to eight in turn, in our DFT code, 18 runs (50 atoms): 71 to 2,903 s each on 4 vCPUs (AMD EPYC 9755).", "relaxations with a learned potential, and not DFT (50 atoms): 13 s on one shared H100.", "r²SCAN+rVV10 single point in our DFT code, 6 runs (162 atoms): 28 to 182 s each on 16 vCPUs (AMD EPYC, AMD EPYC 9755).", "r²SCAN+rVV10 relaxation in our DFT code, 14 runs (162 atoms): 226 to 3,127 s each on 16 vCPUs (AMD EPYC 9755).", "HSE06 single point in our DFT code (162 atoms): 16 s on one H200.", "HSE06 relaxation in our DFT code, 13 runs (162 atoms): 18 to 81 s each on one H100.", "HSE06 search for a lower electronic state in our DFT code, 5 runs (162 atoms): 26 to 132 s each on one H100.", "r²SCAN+rVV10 search for a lower electronic state in our DFT code, 6 runs (162 atoms): 215 to 1,905 s each on 16 vCPUs (AMD EPYC 9755).", "screened hybrid single point in our DFT code (162 atoms): 33 s on one H200.", "screened hybrid single point with a search for a lower electronic state in our DFT code, 4 runs (162 atoms): 33 to 89 s each on one H100.", "rev-vdW-DF2 single point in our DFT code (162 atoms): 27 s on 16 vCPUs (AMD EPYC).", "rev-vdW-DF2 relaxation with a search for a lower electronic state in our DFT code, 4 runs (162 atoms): 176 to 831 s each on 16 vCPUs (AMD EPYC 9755).", "r²SCAN+rVV10 spin–orbit single point in our DFT code (162 atoms): 14 s on one H200.", "r²SCAN+rVV10 spin–orbit single point with a search for a lower electronic state in our DFT code, 4 runs (162 atoms): 11 to 27 s each on one H100."]}